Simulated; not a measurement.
{"formula": "Rb2FeCrF6", "space_group": "I4/mmm", "property": "magnetic ground state among collinear orders", "method": {"name": "r²SCAN+U (U = 2.5 eV on Fe and 1 eV on Cr)", "program": "dft", "known_error": "On oxides and halides with a U in our tests, it told rightly whether a magnet has a net moment or is an antiferromagnet in 158 of 184, missed measured ordered moments by 0.3 μB on average, and gave an order to 10 of 11 that really have none. Its competing phases and elements may have used any of our builds. Put on one zero, their energies agreed within 0.13 meV per atom in nine of ten, but about one magnetic run in fifty ended in another state."}, "notes": ["The moments are spins alone, and a site's is that within a sphere whose radius is about 0.4 of its atom's shortest bond.", "In our tests on five chlorides and bromides, the gap in r²SCAN with a U was up to 1.5 eV too narrow. We have tested no fluoride, whose gap may be several eV too narrow."], "caution": "Some of these results are doubtful; see the notes after them.", "values": {"magnetic_order": "antiferromagnetic", "kind_of_order_is_decided_in_this_method": true, "net_moment_μB_per_formula_unit": 0.0, "site_moments_μB": {"Fe": [3.4, -3.4], "Cr": [3.12, -3.12]}, "list_of_orders": [{"order": "the ground state's order (spins opposed in none of the Cr–Fe pairs at 4.14 Å and all at 4.41 Å)", "energy_meV_per_magnetic_atom": -12.6}, {"order": "spins opposed in half of the Cr–Fe pairs at 4.14 Å and all at 4.41 Å", "energy_meV_per_magnetic_atom": -6.0}, {"order": "parallel spins", "energy_meV_per_magnetic_atom": 0}, {"order": "spins opposed in half of the Cr–Fe pairs at 4.14 Å and half at 4.41 Å", "energy_meV_per_magnetic_atom": 0.1}, {"order": "Cr opposed to Fe (spins opposed in all of the Cr–Fe pairs at 4.14 Å and all at 4.41 Å)", "energy_meV_per_magnetic_atom": 0.8}]}, "structure": {"cell": {"a": 5.853, "c": 8.81}, "sites": [["Rb", "4d", 0, 0.5, 0.25], ["Fe", "2a", 0, 0, 0], ["Cr", "2b", 0, 0, 0.5], ["F", "4e", 0, 0, 0.2232], ["F", "8h", 0.2595, 0.2595, 0]], "relaxed_in": "r²SCAN+U (U = 2.5 eV on Fe and 1 eV on Cr)", "starting_structure": "a calculated one from the Alexandria database"}, "ground_state": {"method": "r²SCAN+U", "program": "dft", "energy_above_hull_meV_per_atom": 49}, "notes_on_the_results": {"notes": ["By their coarse meshes of k-points, the list's energies can be several meV off.", "The lowest calculated mixture of competing phases rests on the fitted energy of Fe, with which that metal's compounds are usually off by 0.1 eV for each of its atoms, and seldom by over 0.3. Alloys and other metal-rich compounds of Fe are left out in r²SCAN+U, and one of them might lower the mixture.", "Spins are parallel out to 4.14 Å, and opposed in all of the Cr–Fe pairs at 4.41 Å and in none of the Cr–Cr pairs at 5.85 Å. The spins form alternating (001) layers, 4.4 Å apart. The pairs that F bridges at over 140° are Cr–F–Fe at 4.14 Å (180°), all parallel; and Cr–F–Fe at 4.41 Å (180°), all opposed.", "This is the lowest state found from seven collinear starts. The list's distances and energies, per Fe or Cr atom, are from rougher runs with fewer k-points, on the structure relaxed from parallel spins. With the full k-points, and relaxed only where that promised a gain, this state lies 12.6 meV per Fe or Cr atom below parallel spins. Relaxing this order promised next to no gain, so its structure is the one to which the parallel start relaxed. The list leaves out further states, from +6.7 up.", "The electrons with a U may settle in several states, and this is the lowest that a search found in this cell."]}}